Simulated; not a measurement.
{"formula": "InI", "space_group": "Cmcm", "property": "relaxed structure and ground state", "method": {"name": "PBEsol", "program": "VASP 6.6.1", "in_general": "The crystal is relaxed with density functional theory in VASP, a plane-wave PAW code, using PBEsol, a GGA functional, with spin. DFT starts from a learned potential's guess (PET-MAD or PET-OMat) where that lies near the starting structure, and from the starting structure too where the guess goes far. A few collinear magnetic orders are tried wherever a moment survives, and the relaxation keeps the starting symmetry unless such an order lowers it. All this is at 0 K, for perfectly ordered crystals, without zero-point energy, spin–orbit coupling, a Hubbard U or long-range dispersion forces. VASP gives the energies, forces and stresses, and our own optimiser moves the atoms and the cell, with the stress corrected for the finite cutoff.", "caveats": ["Spin–orbit coupling, which is left out, may narrow this gap. In our tests on 207 iodides, pooled over methods from PBE and r²SCAN to hybrids and G₀W₀, it took 0.2 eV off the gap in the median, and up to 0.5."]}, "structure": {"cell": {"a": 4.738, "b": 12.449, "c": 4.69}, "sites": [["In", "4c", 0, 0.0975, 0.25], ["I", "4c", 0, 0.3548, 0.25]], "relaxed_in": "PBEsol", "starting_structure": "a measured one from the Crystallography Open Database", "before_relaxation": {"space_group": "Cmcm", "cell": {"a": 4.763, "b": 12.781, "c": 4.909}, "sites": [["In", "4c", 0, 0.1014, 0.25], ["I", "4c", 0, 0.3557, 0.25]]}}, "values": {"volume_Å3_per_atom": 34.58, "density_g_per_cm3": 5.8, "formation_energy_eV_per_atom": -0.427, "band_gap_eV": 0.88, "least_direct_gap_eV": 0.94, "magnetic_order": "none"}, "measured": ["Measured at an unlisted temperature: a = 4.763 Å, b = 12.781 Å and c = 4.909 Å (Meyer and Staffel, Zeitschrift für anorganische und allgemeine Chemie 574, 114, 1989; COD 1541230). The relaxed volume is 7.4% smaller. In the measured cell, the relaxed fractional coordinates put every atom within 0.05 Å of its measured place."], "notes_on_the_results": {"notes": ["Relaxed InI: space group Cmcm, 4 atoms in the primitive cell, 34.58 Å³ per atom, 5.80 g/cm³", "Neighbours: In has 7 I (1 at 3.20, 4 at 3.39 and 2 at 3.84 Å) and 2 In at 3.38 Å. I has 7 In (1 at 3.20, 4 at 3.39 and 2 at 3.84 Å).", "Formation energy: −0.427 eV per atom, from tetragonal In (space group I4/mmm) and solid I₂ (space group Cmce).", "Magnetism: no moments survive from a start with parallel spins.", "Band gap (PBEsol): 0.88 eV, indirect, from a point near k = (0.41, 1, 0) to a point near k = (0, 1, 0.31). The least direct gap is 0.94 eV, at a point near k = (0, 1, 0.31). Spin–orbit coupling, which is left out, may narrow this gap. In our tests on 207 iodides, pooled over methods from PBE and r²SCAN to hybrids and G₀W₀, it took 0.2 eV off the gap in the median, and up to 0.5. Here k is in the reciprocal axes of the conventional cell."]}, "run_times": {"this_calculation": ["VASP, PBEsol single point (4 atoms, 36 k-points, spin-polarised, light settings): 20 s on 16 vCPUs (AMD EPYC).", "The learned potential PET-OMat, finite-difference Hessian to precondition DFT's relaxation, 3 runs (4 atoms): 8 to 12 s each on 4 vCPUs, summing to 29 s.", "VASP, PBEsol relaxation, 3 runs (4 atoms): from 48 s (160 k-points, 3 steps) to 62 s (72 k-points, 4 steps) on 16 vCPUs (AMD EPYC), summing to 2.8 min.", "VASP, PBEsol single point with band energies (4 atoms, 75 k-points, bands at 128 k-points): 32 s on 16 vCPUs (AMD EPYC).", "Together these used 61 vCPU-minutes."]}}